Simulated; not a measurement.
{"formula": "CoMn5(PO4)6", "space_group": "P1", "property": "refractive index and optical absorption", "method": {"name": "r²SCAN+U by independent particles, moved to HSE06's gap, without excitons, local fields, phonons or spin–orbit coupling", "program": "dft", "known_error": "We have no test on magnets, and in our tests on 54 other crystals with direct gaps over 1.2 eV, it missed the refractive index measured below the gap by 3% on average."}, "notes": ["The onsets share the error of HSE06's gap. In our tests on 44 magnetic insulators of 3d metals, HSE06 missed the measured gap, mostly an edge of absorption, by 0.7 eV on average, and was usually too wide.", "Coordinates of k are in the reciprocal axes of the conventional cell.", "The remaining notes are on the crystal's structure and ground state.", "In our tests on oxides, the gap in r²SCAN with a U missed measured ones by 0.5 eV on average, and was about as often too wide as too narrow.", "r²SCAN+U can choose the wrong magnetic order, or give one to a crystal that really has none.", "With a U, an order of the d orbitals can distort a crystal far more than it really does."], "caution": "Some of these results are doubtful; see the notes after them.", "values": {"refractive_index_at_long_wavelengths": 2.0, "electronic_permittivity": 4.01, "refractive_index_at_589_nm": 2.33, "refractive_index_at_589_nm_by_polarisation": {"at 28° from b": 2.2, "at 17° from c": 2.35, "at 34° from a": 2.45}, "birefringence_at_long_wavelengths": 0.077, "birefringence_at_589_nm": 0.253, "abbe_number": null, "onset_of_direct_absorption_at_1_per_μm_eV": 2.12, "onset_above_band_gap_eV": 0.09, "onset_of_direct_absorption_at_10_per_μm_eV": 2.45, "direct_absorption_at_589_nm_per_μm": 0.63, "efficiency_of_an_ideal_solar_cell_0.5_μm_thick_by_direct_absorption_percent": 19.2}, "structure": {"cell": {"a": 8.387, "b": 8.428, "c": 8.469, "alpha": 60.33, "beta": 60.34, "gamma": 89.55}, "sites": [["Co", "1a", 0, 0, 0], ["Mn", "1a", 0.3645, 0.7888, 0.4191], ["Mn", "1a", 0.4286, 0.1397, 0.7182], ["Mn", "1a", 0.5051, 0.501, 0.9963], ["Mn", "1a", 0.8637, 0.2847, 0.4247], ["Mn", "1a", 0.9378, 0.6453, 0.7103], ["P", "1a", 0.1787, 0.3894, 0.9304], ["P", "1a", 0.183, 0.6796, 0.2106], ["P", "1a", 0.1913, 0.1093, 0.4922], ["P", "1a", 0.6824, 0.8912, 0.5054], ["P", "1a", 0.6845, 0.6009, 0.2115], ["P", "1a", 0.6872, 0.1909, 0.9108], ["O", "1a", 0.0009, 0.1432, 0.5254], ["O", "1a", 0.002, 0.5199, 0.3272], ["O", "1a", 0.151, 0.5514, 0.7639], ["O", "1a", 0.1673, 0.6898, 0.3945], ["O", "1a", 0.1777, 0.9157, 0.5127], ["O", "1a", 0.1959, 0.8746, 0.0343], ["O", "1a", 0.2013, 0.2266, 0.8945], ["O", "1a", 0.2076, 0.089, 0.673], ["O", "1a", 0.3664, 0.4573, 0.9012], ["O", "1a", 0.3709, 0.2708, 0.2724], ["O", "1a", 0.3711, 0.6452, 0.0862], ["O", "1a", 0.4966, 0.8429, 0.5268], ["O", "1a", 0.4997, 0.6303, 0.3479], ["O", "1a", 0.5055, 0.032, 0.1139], ["O", "1a", 0.6742, 0.0593, 0.5381], ["O", "1a", 0.6765, 0.4017, 0.383], ["O", "1a", 0.6815, 0.2196, 0.7171], ["O", "1a", 0.69, 0.5812, 0.0352], ["O", "1a", 0.6906, 0.7233, 0.6953], ["O", "1a", 0.6955, 0.387, 0.8873], ["O", "1a", 0.8656, 0.9403, 0.2957], ["O", "1a", 0.8681, 0.7601, 0.0798], ["O", "1a", 0.8742, 0.1603, 0.8882], ["O", "1a", 0.9982, 0.3156, 0.1583]], "relaxed_in": "r²SCAN+U (U = 2.3 eV on Co and 1.7 eV on Mn)", "starting_structure": "a calculated one from the Materials Project"}, "ground_state": {"method": "r²SCAN+U", "program": "dft", "energy_above_hull_meV_per_atom": 58, "magnetic_order": "ferrimagnetic", "kind_of_order_is_decided_in_this_method": false}, "notes_on_the_results": {"notes": ["Every transition is moved up by 1.25 eV, which makes the least direct gap 2.07 eV, as in HSE06. The band gap in HSE06 is 2.03 eV, and without phonons nothing is absorbed between the two.", "The transition across r²SCAN+U's least direct gap, at a point near k = (0.03, 0.03, 0.35), is forbidden or nearly so: its Kane energy 2|p|²/m is under 0.01 eV. No transition at that point up to 3.0 eV higher has a mean Kane energy of 1 eV.", "Some polarisation reaches 1 per μm at 2.09 eV, and at 2.17 eV all of them do, a spread of 0.08 eV. The first polarisation lies at 44° from a and the last at 43° from b, 88° apart.", "Up to 9 eV, the mean ε₂, smoothed by 0.1 eV, has peaks of 2.7 at 2.7 eV, 2.6 at 3.7 eV and 2.5 at 5.0 eV.", "Light of 589 nm lies above the direct gap, so the index there is the real part of a complex one, which we haven't tested and which can change fast with the wavelength. The mean index rises by 0.2803 from 656 to 486 nm, for an Abbe number of 4.8, which doesn't count, since the crystal absorbs at or near those wavelengths.", "Sunlight (AM1.5G) offers 13.9 mA/cm² above the band gap of 2.03 eV, of which a film 500 nm thick on a mirror, with no reflection at its front, absorbs 12.1. With only the radiative loss of a perfect absorber with that gap, a film's efficiency would be 19.2%. That is as uncertain as the absorption near the edge.", "The shift exceeds the gap that it corrects, so the strength of the absorption near the edge is uncertain. Where that absorption is strong, the index is uncertain too, even at long wavelengths. In a magnet one shift for all transitions is crude, and those within an ion's own shell, which colour many such crystals, are missing.", "The remaining notes are on the crystal's structure and ground state.", "The crystal's relaxation began in space group R3 with 36 atoms in the primitive cell, and didn't keep that symmetry."]}, "run_times": {"this_property": ["HSE06 single point with band energies (36 atoms, 3×3×3 k-mesh, bands at 9 k-points, spin-polarised): 2.1 min on 32 vCPUs (AMD EPYC).", "r²SCAN+U single point with independent-particle optics (36 atoms, 5×5×5 k-mesh, 260 bands, k·p interpolation between the k-points, spin-polarised): 7.1 min on 16 vCPUs (AMD EPYC).", "r²SCAN+U single point with independent-particle optics (36 atoms, 5×5×5 k-mesh, 1 k-point for the optics, 75 empty bands, spin-polarised): 6.5 min on 16 vCPUs (AMD EPYC).", "Together these used 4.8 vCPU-hours."]}}